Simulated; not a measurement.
{"step": "SiHCl3* → SiCl3* + H*", "face": "CsCl-type RuSi(110)", "about": "Part of a network of reactions for the thermal atomic layer deposition of RuSi on itself. The slab was cut from the crystal at rev-vdW-DF2's lattice (a = 2.931 Å), and is 6.3 Å thick, with its lowest 50% of atoms held and Ru and Si outermost. In rev-vdW-DF2 it had the lowest surface energy of 8 endings of 5 low-index faces that aren't polar, each in its smallest cell, at chemical potentials midway between those of the film's equilibria with its two neighbouring solids. In rev-vdW-DF2's tests of this slab with Cl, CO and an adatom, a finer k-mesh than the energies' moved an energy of adsorption by up to 0.03 eV (1.5%), a wider cell (where the site was the same) by 0.02 eV (1.1%), and more held layers by 0.04 eV (2.2%), where the percentages are of those energies' mean size. The film is taken to be this form of the crystal, though it may grow in another, or be amorphous.", "method": "Plane-wave PAW DFT in our DFT code. rev-vdW-DF2 made the structures and vibrations, from starts that learned potentials proposed, and r²SCAN+rVV10, optB88-vdW and RPBE are single points on those structures. optB88-vdW is close kin to rev-vdW-DF2, so their agreement shows little, and RPBE has no dispersion, so it binds large fragments too weakly. A star marks what is adsorbed. Each fragment is alone in its cell on a clean face, where a film that grows is crowded and rough. Energies are electronic, with no zero-point energy unless they say so. The slab is Ru32Si32, with its lowest 32 atoms held, in a cell of 0.97 nm² by 25 Å, with a dipole correction. Its k-mesh is 2×2 shifted for structures and 3×3 for energies, which are extrapolated from a Gaussian smearing of 0.2 eV. Each energy had a search for lower electronic states. rev-vdW-DF2's also tested for a magnet, and the other methods have spin only where it found one. Wavenumbers are with the slab held still, so by the reduced mass the stretch of a bond to one of its atoms is too low, by up to about half where that atom is much the lighter. Reactants and products are each at their lowest found, and apart, from runs that aren't among those timed here. For a metal complex that any cycle doses, a whole silane, H2, O2, O3 and N2O, that is only among the forms in which it lands from the gas. Free molecules and solids were relaxed in rev-vdW-DF2 too, in cells and meshes of their own, and each method has one cutoff for them and the slab. Atoms count as bonded within 1.22 times the sum of their covalent radii plus 0.1 Å, and hollows of different stacking aren't told apart.", "search": "The learned potential PET-MAD began 18 scans and 40 guesses with the bonds half made, and refined the lowest, which it also tried at 24 other places. Another learned potential climbed from 32 copies of the lowest tops. DFT tried 2 of the lowest paths, and a lower one may exist. Moves between sites and conformers are taken to be faster than the step. One calculator jumped between all these structures, which is the likely cause of any warning on its trajectory's energy.", "known_errors": ["Against 15 barriers of small molecules on Ru, Rh, Ir and NiAl, derived from measurements (three are those of functionals that match molecular beams, one of them RPBE), the mean absolute error was 0.41 eV (46% of the mean size) in rev-vdW-DF2, 0.50 (55%) in r²SCAN+rVV10, 0.35 (39%) in optB88-vdW and 0.16 (18%) in RPBE. On average rev-vdW-DF2 put the 7 from the gas 0.56 eV (77%) too low, the 5 splittings on the surface 0.29 eV (31%) too low and the 3 recombinations 0.28 eV (22%) too high. In rev-vdW-DF2, 29 differences between them of over 0.2 eV (0.87 on average) were 58% off, and 86% had the right sign. So rev-vdW-DF2 missed our pass mark (0.2 eV and 25%, with differences under 50% off and 85% right in sign). RPBE met it. Trends between faces are barely tested. No measured case had a halogen, a precursor or a large ligand, or was on Mo or a silicide.", "A random 162 steps were searched again on PET-MAD alone, about three times as hard and from another seed. In rev-vdW-DF2 its top was over 0.1 eV lower (about 14% of a typical barrier) in 24, and that much higher in 11. Only 10 of the lower ones were converged saddles that lead to the products, and those were at most 0.5 eV lower.", "As a test of the program alone, VASP made r²SCAN+rVV10 single points on the same structures for 1099 steps of smaller fragments without spin. Its barriers differed from our DFT code's by a mean 0.004 eV (0.6% of their mean size), and by at most 0.03."], "outcome": "On the lowest proposed path DFT couldn't converge this step's saddle, so the barrier is only an estimate, which may be too high or too low. The top is no stationary point: DFT relaxed it with its reacting coordinates held where PET-MAD's path was highest, and with springs on any other bond within the adsorbate that was about to part. ", "reaction_energy_eV": {"rev-vdW-DF2": -1.3, "r²SCAN+rVV10": -1.28, "optB88-vdW": -1.22, "RPBE": -1.13, "range": "0.17 eV, 14% of their mean size (0.08 eV without RPBE)", "signs": "agree"}, "in_rev-vdW-DF2": {"apart": {"SiHCl3*": "Cl to 1 Ru (×2)", "SiCl3*": "Cl to 1 Ru; Si to 1 Ru", "H*": "H to 1 Ru"}, "at_the_top": {"bonds_to_the_slab_Å": {"Cl1–Ru(s)": [2.76]}, "own_bonds_Å": {"Cl1–Si2": 2.08, "Si2–H3": 1.47, "Si2–Cl4": 2.04, "Si2–Cl5": 2.04}, "bader_charge_e": -0.01, "bader_charges_e": {"Cl1": -0.72, "Si2": 2.78, "H3": -0.62, "Cl4": -0.73, "Cl5": -0.72}, "work_function_eV": {"clean": 5.14, "with_it": 4.73}, "d_band_centre_of_the_bonded_atoms_when_clean_eV": -1.33, "largest_move_of_a_slab_atom_Å": 0.09, "wavenumbers_cm-1": "13i 22 26 44 51 68 164 169 230 450 533 577 719 741 2268", "structure_Å": "Cl1 0.00 0.00 2.69; Si2 -0.37 1.82 3.64; H3 0.39 2.86 2.94; Cl4 -2.38 2.19 3.56; Cl5 0.24 1.62 5.57; Ru(s) -0.05 0.25 -0.06"}}, "notes": ["SiHCl3* is taken as it lands from the gas, with no full bond from its Si to the slab. A form with one may be much lower, and may be the one in which it lands on another face.", "In RPBE the reactant lies above the free molecule at this structure, so that method's rates here mean little.", "In RPBE the top lies below the reactants or the products, so the barrier is only the rise to the higher of those."], "doubts": ["Some of these results are doubtful; see the notes after them."], "notes_on_the_results": {"doubts": ["On PET-MAD the molecule broke as it landed in 36 of 112 tries, so it probably also has a faster way to split than this one."]}, "run_times": ["a search for a fragment's poses with the learned potential PET-MAD (69 atoms): 406 s on 16 vCPUs (AMD EPYC).", "a search for a step's saddles with the learned potential PET-MAD (69 atoms): 1,324 s on 16 vCPUs (AMD EPYC).", "rev-vdW-DF2 search for a saddle and its ends in our DFT code, with the learned potential PET-MAD choosing the steps (69 atoms): 3,247 s on 16 vCPUs (Intel Xeon).", "rev-vdW-DF2 relaxation of a slab in our DFT code (64 atoms): 22 s on 16 vCPUs (AMD EPYC).", "rev-vdW-DF2 single point on a slab in our DFT code, with a search for lower electronic states, 3 runs (64 to 69 atoms): 13 to 221 s each on 16 vCPUs (AMD EPYC).", "r²SCAN+rVV10 single point on a slab in our DFT code, with a search for lower electronic states, 2 runs (64 to 69 atoms): 79 to 124 s each on 16 vCPUs (AMD EPYC).", "optB88-vdW single point on a slab in our DFT code, with a search for lower electronic states, 2 runs (64 to 69 atoms): 22 to 49 s each on 16 vCPUs (AMD EPYC).", "RPBE single point on a slab in our DFT code, with a search for lower electronic states, 2 runs (64 to 69 atoms): 19 to 40 s each on 16 vCPUs (AMD EPYC).", "searches for saddles and their ends with a learned potential, and not DFT (69 atoms): 24 s on one shared H100.", "rev-vdW-DF2 force constants of an adsorbate by finite differences in our DFT code (69 atoms): 392 s on 16 vCPUs (AMD EPYC)."]}